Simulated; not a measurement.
{"series": "Steps on fcc Co(100)", "what_changes": "the step's direction", "about": "These values are gathered from the members' own records, and the series may have further members that aren't given here. A pair of members is compared in the methods that have both. The methods disagree on it if two put it in opposite orders, each by more than any stated margin, and it's otherwise too close to tell if one is within that margin. Signs are counted likewise. A percentage is null where the mean size is within the margin. Agreement between methods doesn't show that they're right.", "quantities": [{"quantity": "the step's energy with the widest terraces calculated, in meV/Å", "methods_and_checks": ["Single points in VASP on PBEsol's structures, each stretched to the method's own bulk lattice, at 0 K and with no reconstruction. The slabs are about 18 Å thick, with 0.3 eV of smearing. The method missed our check against eight measured ratios of step energies, with a median error of 14% in r²SCAN+rVV10. For cobalt, r²SCAN+rVV10 may be unreliable. Unlike PBEsol, RPBE and the LDA, it puts the fcc crystal below the hcp one in our runs, and its energies of steps on fcc Co(100) are 53 to 71% above PBEsol's."], "members": [{"member": "the step along [010]", "note": "Of the (301) face: The single points leave forces of up to 0.37 eV/Å in r²SCAN+rVV10, so relaxing further in that method would change the energy more than usual.", "r²SCAN+rVV10": 182.7, "PBEsol": 117.4, "RPBE": 102.9, "LDA": 121.0}, {"member": "the step along [011]", "note": "Of the (301) face: The single points leave forces of up to 0.37 eV/Å in r²SCAN+rVV10, so relaxing further in that method would change the energy more than usual.", "r²SCAN+rVV10": 145.1, "PBEsol": 86.9, "RPBE": 74.7, "LDA": 88.2}], "agreement": {"margin": 3.0, "all methods": {"on_each_member's_sign": {"agree": 2, "disagree": 0}, "on_each_pair's_order": {"agree": 1, "disagree": 0}}, "PBEsol against r²SCAN+rVV10": {"on_each_member's_sign": {"agree": 2, "disagree": 0}, "on_each_pair's_order": {"agree": 1, "disagree": 0}, "mean_difference": -61.7, "mean_absolute_difference_as_percent_of_the_mean_size": 37.7, "mean_absolute_difference_in_changes_between_members_as_percent_of_their_mean_size": 18.9}, "RPBE against r²SCAN+rVV10": {"on_each_member's_sign": {"agree": 2, "disagree": 0}, "on_each_pair's_order": {"agree": 1, "disagree": 0}, "mean_difference": -75.1, "mean_absolute_difference_as_percent_of_the_mean_size": 45.8, "mean_absolute_difference_in_changes_between_members_as_percent_of_their_mean_size": 25.0}, "LDA against r²SCAN+rVV10": {"on_each_member's_sign": {"agree": 2, "disagree": 0}, "on_each_pair's_order": {"agree": 1, "disagree": 0}, "mean_difference": -59.3, "mean_absolute_difference_as_percent_of_the_mean_size": 36.2, "mean_absolute_difference_in_changes_between_members_as_percent_of_their_mean_size": 12.8}}}]}